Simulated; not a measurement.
{"formula": "Sr2RhO4", "space_group": "I4_1/acd", "property": "dilute substitutional solute", "of": {"solute": "Pd"}, "method": {"name": "r²SCAN supercell, relaxed in a fixed cell and corrected for its strain", "program": "dft", "known_error": "In pure non-magnetic metals, plain r²SCAN missed 22 measured heats of solution by 0.13 eV on average and up to 0.5, 32 changes of volume by 0.6 Å³ and up to 3.8, with transition metals' the worst, and 18 bindings with a vacancy by 0.07 eV and up to 0.2, and all three heats at saturation were 0.3 to 0.7 eV too high; no compound was checked; no magnet was checked in this functional."}, "notes": ["One atom of Pd took the place of one of Rh or Sr or O in a ferromagnetic supercell of 112 atoms that repeats every 10.9 Å, and the atoms were relaxed in the fixed cell. Each of four unlike sites was calculated.", "An element's sites are numbered in the order in which the structure lists them.", "The remaining notes are on the crystal's structure and ground state.", "Without a U, r²SCAN can turn an insulating oxide or halide with moments into a metal.", "r²SCAN can give a metal moments that are too large, or that the real one lacks, and can choose the wrong order."], "caution": "Some of these results are doubtful; see the notes after them.", "structure": {"origin_choice": 2, "cell": {"a": 5.448, "c": 25.834}, "sites": [["Sr", "16d", 0, 0.25, 0.0508], ["Rh", "8a", 0, 0.25, 0.375], ["O", "16d", 0, 0.25, 0.2953], ["O", "16f", 0.2004, 0.4504, 0.125]], "relaxed_in": "r²SCAN", "starting_structure": "a calculated one from the Materials Project"}, "values": {"replaces": "Rh", "heat_of_solution_from_its_element_eV": -0.03, "chemical_potential_of_the_replaced_atom_for_that_heat_from_its_element_eV": -1.2, "heat_of_solution_at_saturation_eV": 0.45, "change_of_volume_Å3_per_solute_atom": 1.0}, "ground_state": {"method": "r²SCAN", "program": "dft", "energy_above_hull_meV_per_atom": 0, "magnetic_order": "ferromagnetic", "kind_of_order_is_decided_in_this_method": false}, "notes_on_the_results": {"notes": ["Its heat of solution on Rh is −0.03 eV, counted from fcc Pd (space group Fm-3m, ferromagnetic in r²SCAN, unlike the real metal; the moments lower that metal by about 10 meV per Pd atom), so dissolving it gives off heat. That is for the growth of the host that favours the solute most, with a chemical potential, counted from the element at 0 K, of −1.20 eV for Rh, in equilibrium with O₂ gas at 1000 K and 1 bar and solid Sr₄RhO₆ from the Materials Project. The heat would be 1.90 eV on Sr, 4.05 eV on O1 and 4.61 eV on O2, in the growth that favours each. So those differences needn't be site preferences. The Pd prefers the site of Rh to that of Sr by 2.04 eV where the host is grown poorest in Rh, the site of Rh to that of Sr by 1.71 eV where it is poorest in Sr, and the site of Rh to that of Sr by 1.60 eV where it is poorest in O. At saturation the heat on Rh is 0.45 eV, with chemical potentials, counted from the elements at 0 K, of −0.48 eV for Pd and −1.20 eV for Rh, in equilibrium with O₂ gas at 1000 K and 1 bar and solid Sr₂PdO₃ from the Materials Project. The higher the heat at saturation, the less dissolves.", "With the Pd on Rh, relaxing moves the nearest atoms: 6 O by 0.02 Å outwards on average. The Pd stays on the site, and as nearest neighbours has 6 O at 2.00 to 2.07 Å. By the cell's stress and the host's bulk modulus, each atom of Pd would swell the crystal by 1.0 Å³, or 7% of a mean atom's volume. The Pd has next to no moment. It changes the crystal's net moment by −0.98 μB.", "On Sr the Pd would change the volume by −3.4 Å³, ends 1.03 Å off the site, has next to no moment, and has 4 O at 1.98 to 2.16 Å. On O1 it would change the volume by +12.3 Å³, has next to no moment, and has 1 Rh at 2.47 Å, 1 Sr at 2.64 Å and 4 O at 2.88 to 2.91 Å. On O2 it would change the volume by +20.6 Å³, ends 0.57 Å off the site, has a moment of 0.17 μB along the host's, and has 3 O at 2.26 to 2.52 Å, 2 Rh at 2.34 Å and 2 Sr at 2.60 Å.", "No site between the atoms was calculated. Each cell was relaxed again after the Pd had been pushed 0.3 Å off its place, so that no symmetry could hold it. That lowered the cell's energy by 0.17 eV for the lone Pd on Sr, and the results above are for that form. A lower form may still have been missed. Zero-point motion and the entropy of vibrations are left out.", "The remaining notes are on the crystal's structure and ground state.", "The magnetic order is undecided, since the lowest states are too close to rank with confidence.", "The Rh ions lie on a symmetry axis and, by a rough count from the net moment, may have their d level partly filled. Uniform strains that split it led to no clearly lower state, but no run started from a Jahn–Teller distortion that alternates from ion to ion. So r²SCAN could have missed a gap that needs such a distortion, or an order of the orbitals or charges.", "The ground state leaves out spin–orbit coupling, which is strong on Rh, and can change or remove the moments, and with them the order and any gap."]}, "run_times": {"this_property": ["Choice of a supercell, 2 runs: 2 s each on 16 vCPUs (AMD EPYC).", "r²SCAN single point, 13 runs (spin-polarised): from 47 s (28 atoms, 384 k-points) to 2.4 min (112 atoms, 12 k-points) on 16 vCPUs (AMD EPYC), summing to 24 min.", "r²SCAN single point, 6 runs (112 atoms, 96 k-points, spin-polarised): 6.6 to 14 min each on 32 vCPUs, summing to 58 min.", "r²SCAN relaxation in a fixed cell, 14 runs (112 atoms, 12 k-points, spin-polarised): from 2.4 min (5 steps) to 6.5 min (9 steps) on 16 vCPUs, summing to 55 min.", "Together these used 52 vCPU-hours.", "Its runs, timed or not, include those on the perfect crystal, but not any shared ones behind its elements' energies and its competing phases."]}}